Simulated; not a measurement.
{"material": "amorphous Hf₀.₆B₀.₄O₁.₈ on InGaAs₂", "family": "amorphous insulators on silicon, germanium and other cubic channels", "design": {"channel": "InGaAs2", "host": "Hf", "guest": "B", "share": 0.4, "nitrogen": 0}, "what": "one periodic stack of amorphous Hf₀.₆B₀.₄O₁.₈ and InGaAs₂(001), with two interfaces", "formula": "Ga24Hf33In24As40B22O111", "method": "A stack is periodic, with two abrupt interfaces on InGaAs₂(001), and has no native oxide, interlayer, hydrogen or fixed charge. Both of the channel's faces end in Ga and In. The insulator has just enough extra anions to take the electrons of the faces' cut bonds. The channel is an unstrained, ordered cell of eight atoms, and not a random alloy. The insulator was melted and quenched between the faces by the learned potential PET-MAD, with every mass set to 25 u, under restraints that keep the channel whole, its back bonds free of anions, the anions apart and the film unpolarised. Then r²SCAN relaxed it for up to about eight steps at one k-point, with the channel's inner planes held, and lined up the two sides by the potentials at their atoms. The insulator's edges are medians over 6 cells of the glass alone, which PET-MAD quenched and r²SCAN relaxed. They are from PBE0 with 1/ε∞ of exact exchange, in one snapshot of PET-MAD's zero-point and 300 K vibrations. The channel's edges are HSE06's at r²SCAN's lattice, with the valence edge raised as spin–orbit coupling raises r²SCAN's. The code is our DFT code, but for the channel's lattice and spin–orbit shift and the glass's ε∞, which are VASP's.", "check_against_measurements": {"summary": "This method failed its check, against internal photoemission from one group on 12 channels and photoemission from seven groups on silicon. Between channels, a change in the insulator's conduction edge over the channel's valence edge was 0.68 eV off (root mean square), where 0.5 was allowed and predicting no change gives 0.70. A change of insulator was 0.69 eV off for electrons, against 0.64, and 0.87 for holes, against 0.92. Without silica, both were about twice as far off as predicting no change. Against internal photoemission, the conduction edges of insulators other than silica lay 0.5 eV too low on silicon, on average, and 0.5 eV too high on germanium. Barriers for holes were 0.7 eV too high on average, and Al₂O₃'s and HfO₂'s on silicon 0.9 to 2.3 eV too high. Nine of the alloy channels weren't compared, SiGe among them. The channel's gap, which the barrier for electrons subtracts, is unchecked, as are the density, the permittivity and the bonds.", "properties": {}}, "caveats": ["The potential feels no long-range field, and it sets where the ions near the interface end up, and so the interface's dipole. Melting eight pairs again in r²SCAN moved their mean barriers by up to 0.7 eV, and the standard errors leave that out.", "A stack has a gap if r²SCAN gives it over 0.3 eV at its one k-point. The others are averaged in, and the mean is unsound if they are the majority.", "By our own rule, a cell is partly crystallised if its cations' strongest Bragg peak is over half a perfect crystal's. Glassy ones have 0.15 to 0.4 of it, and some lie between.", "The hybrid's gaps of these glasses can miss those of real films by about 2 eV either way. Silica's is 9.9 eV against a measured 8.9 (Afanas'ev and Stesmans, 2000)."], "against_photoemission": "This very pair wasn't compared. In the check's HfO₂ on InGaAs₂, the insulator's conduction edge over the channel's valence edge is within 0.1 eV of one group's measured value, and the barrier for holes is 0.55 eV above what follows from that group's gap of the insulator. This design may miss by another amount.", "this_stack": {"electron_barrier_ev": 3.487, "hole_barrier_ev": 3.004, "r2scan_gap_at_one_k_point_ev": 1.332}, "mean_of_all_stacks": {"electron_barrier_ev": 3.467, "hole_barrier_ev": 3.024, "percent_with_a_gap": 100.0}, "partly_crystallised": false, "strongest_bragg_peak_of_the_cations": 0.138, "mean_atom_of_the_channel_faces": {"bonds_to_insulator_anions": 2.312, "bonds_to_insulator_cations": 0.0, "bonds_along_the_face": 0.0, "share_with_under_four_bonds": 0.0}, "largest_force_left_ev_angstrom": 0.163, "quench_ps": 13.8, "structure_from_learned_potential": {"lattice_angstrom": [[11.782, 0.0, 0.0], [0.0, 11.782, 0.0], [0.0, 0.0, 33.598]], "sites_fractional": [["Ga", 0.012, 0.0292, 0.4303], ["In", 0.2672, 0.2485, 0.4431], ["Ga", 0.0457, 0.5219, 0.4336], ["In", 0.2577, 0.7618, 0.4323], ["Ga", 0.5037, 0.9691, 0.4376], ["In", 0.7667, 0.2957, 0.4557], ["Ga", 0.5227, 0.5271, 0.4327], ["In", 0.7685, 0.7604, 0.451], ["As", 0.1329, 0.3699, 0.395], ["As", 0.3944, 0.1203, 0.3972], ["As", 0.1144, 0.8833, 0.3925], ["As", 0.3962, 0.6391, 0.3904], ["As", 0.6264, 0.374, 0.3978], ["As", 0.8765, 0.1513, 0.3981], ["As", 0.6309, 0.8612, 0.3954], ["As", 0.8924, 0.6313, 0.4004], ["Ga", 0.0029, 0.254, 0.3513], ["In", 0.256, 0.0085, 0.3505], ["Ga", 0.9991, 0.7501, 0.3511], ["In", 0.2579, 0.5051, 0.3508], ["Ga", 0.5045, 0.2492, 0.3526], ["In", 0.7529, 0.0055, 0.3535], ["Ga", 0.5098, 0.7585, 0.3485], ["In", 0.7573, 0.5043, 0.3532], ["As", 0.1151, 0.125, 0.3068], ["As", 0.385, 0.375, 0.3068], ["As", 0.1151, 0.625, 0.3068], ["As", 0.385, 0.875, 0.3068], ["As", 0.6151, 0.125, 0.3068], ["As", 0.885, 0.375, 0.3068], ["As", 0.6151, 0.625, 0.3068], ["As", 0.885, 0.875, 0.3068], ["Ga", 0.0, 0.0, 0.263], ["In", 0.25, 0.25, 0.263], ["Ga", 0.0, 0.5, 0.263], ["In", 0.25, 0.75, 0.263], ["Ga", 0.5, 0.0, 0.263], ["In", 0.75, 0.25, 0.263], ["Ga", 0.5, 0.5, 0.263], ["In", 0.75, 0.75, 0.263], ["As", 0.1151, 0.375, 0.2192], ["As", 0.385, 0.125, 0.2192], ["As", 0.1151, 0.875, 0.2192], ["As", 0.385, 0.625, 0.2192], ["As", 0.6151, 0.375, 0.2192], ["As", 0.885, 0.125, 0.2192], ["As", 0.6151, 0.875, 0.2192], ["As", 0.885, 0.625, 0.2192], ["Ga", 0.0, 0.25, 0.1753], ["In", 0.25, 0.0, 0.1753], ["Ga", 0.0, 0.75, 0.1753], ["In", 0.25, 0.5, 0.1753], ["Ga", 0.5, 0.25, 0.1753], ["In", 0.75, 0.0, 0.1753], ["Ga", 0.5, 0.75, 0.1753], ["In", 0.75, 0.5, 0.1753], ["As", 0.1151, 0.125, 0.1315], ["As", 0.385, 0.375, 0.1315], ["As", 0.1151, 0.625, 0.1315], ["As", 0.385, 0.875, 0.1315], ["As", 0.6151, 0.125, 0.1315], ["As", 0.885, 0.375, 0.1315], ["As", 0.6151, 0.625, 0.1315], ["As", 0.885, 0.875, 0.1315], ["Ga", 0.9959, 0.9955, 0.085], ["In", 0.2492, 0.2485, 0.0882], ["Ga", 0.9956, 0.5033, 0.0899], ["In", 0.2437, 0.7577, 0.0857], ["Ga", 0.493, 0.0035, 0.0875], ["In", 0.7486, 0.2539, 0.0878], ["Ga", 0.5017, 0.4987, 0.0899], ["In", 0.7416, 0.7632, 0.0865], ["As", 0.1198, 0.3869, 0.0491], ["As", 0.3712, 0.1184, 0.0417], ["As", 0.1115, 0.8736, 0.0336], ["As", 0.3912, 0.6276, 0.0487], ["As", 0.6133, 0.3809, 0.0424], ["As", 0.8694, 0.1193, 0.0431], ["As", 0.6044, 0.8915, 0.041], ["As", 0.881, 0.6286, 0.046], ["Ga", 0.0094, 0.2469, 0.0154], ["In", 0.2171, 0.0329, 0.9888], ["Ga", 0.0266, 0.7024, 0.9992], ["In", 0.2755, 0.4939, 0.0053], ["Ga", 0.4864, 0.2543, 0.0036], ["In", 0.7092, 0.0364, 0.9927], ["Ga", 0.4891, 0.7541, 0.0023], ["In", 0.7049, 0.5548, 0.0052], ["Hf", 0.83, 0.7421, 0.5733], ["O", 0.3188, 0.9722, 0.8208], ["O", 0.9914, 0.3109, 0.5292], ["O", 0.4522, 0.0896, 0.6929], ["B", 0.888, 0.5915, 0.9472], ["O", 0.5547, 0.2804, 0.5204], ["O", 0.8973, 0.6863, 0.7455], ["O", 0.6712, 0.6809, 0.6769], ["Hf", 0.5577, 0.1161, 0.5267], ["O", 0.5729, 0.3308, 0.8088], ["O", 0.2472, 0.9087, 0.746], ["O", 0.0324, 0.0185, 0.6411], ["O", 0.386, 0.1324, 0.7799], ["B", 0.3303, 0.4437, 0.5992], ["O", 0.5793, 0.0296, 0.7443], ["Hf", 0.2137, 0.8282, 0.8004], ["Hf", 0.9192, 0.7939, 0.8486], ["O", 0.1328, 0.7037, 0.6193], ["O", 0.0055, 0.4869, 0.7439], ["O", 0.8787, 0.7917, 0.6313], ["O", 0.517, 0.7588, 0.8861], ["B", 0.3041, 0.8706, 0.7128], ["O", 0.1292, 0.6882, 0.5516], ["O", 0.019, 0.5213, 0.8777], ["O", 0.1627, 0.0824, 0.5261], ["O", 0.3579, 0.3581, 0.6922], ["O", 0.9597, 0.6412, 0.6694], ["O", 0.5749, 0.1468, 0.9734], ["O", 0.4649, 0.9843, 0.9028], ["Hf", 0.5284, 0.7684, 0.6713], ["O", 0.5318, 0.32, 0.9213], ["O", 0.3453, 0.3488, 0.5756], ["Hf", 0.2798, 0.1895, 0.5557], ["O", 0.1406, 0.875, 0.9047], ["O", 0.1287, 0.5916, 0.9857], ["O", 0.5591, 0.5077, 0.5385], ["Hf", 0.5612, 0.3757, 0.8663], ["O", 0.5386, 0.1831, 0.8581], ["O", 0.8028, 0.3667, 0.9237], ["O", 0.4764, 0.7426, 0.618], ["O", 0.4638, 0.7651, 0.5283], ["O", 0.1432, 0.1151, 0.4548], ["O", 0.1087, 0.1711, 0.9835], ["O", 0.6285, 0.6142, 0.4622], ["B", 0.1775, 0.7789, 0.8812], ["B", 0.7135, 0.6081, 0.8475], ["O", 0.3803, 0.3565, 0.9839], ["Hf", 0.0895, 0.1644, 0.7581], ["O", 0.5714, 0.9283, 0.6825], ["O", 0.751, 0.3096, 0.8593], ["O", 0.7325, 0.1495, 0.7953], ["O", 0.3985, 0.4126, 0.8692], ["O", 0.7924, 0.9175, 0.7326], ["Hf", 0.3654, 0.679, 0.9157], ["O", 0.2577, 0.8936, 0.6765], ["B", 0.1388, 0.7639, 0.5844], ["Hf", 0.0718, 0.5518, 0.6007], ["Hf", 0.6311, 0.6617, 0.9165], ["O", 0.6692, 0.672, 0.5695], ["O", 0.342, 0.55, 0.5377], ["O", 0.4224, 0.4474, 0.4635], ["B", 0.3024, 0.0729, 0.7996], ["B", 0.9043, 0.5368, 0.6567], ["O", 0.559, 0.0695, 0.4723], ["O", 0.1963, 0.1163, 0.7994], ["O", 0.0545, 0.4709, 0.4878], ["O", 0.1869, 0.6772, 0.9056], ["O", 0.6491, 0.5351, 0.8714], ["O", 0.5682, 0.9694, 0.8194], ["O", 0.9444, 0.127, 0.5544], ["Hf", 0.7039, 0.5632, 0.5121], ["O", 0.419, 0.5117, 0.613], ["Hf", 0.8442, 0.5436, 0.7745], ["O", 0.1068, 0.7662, 0.8467], ["O", 0.7623, 0.6966, 0.8691], ["O", 0.8, 0.9221, 0.4699], ["Hf", 0.5641, 0.1549, 0.7971], ["B", 0.5365, 0.0163, 0.7056], ["O", 0.4966, 0.5732, 0.926], ["Hf", 0.452, 0.8963, 0.8564], ["O", 0.0109, 0.0069, 0.4867], ["O", 0.9379, 0.6273, 0.8237], ["O", 0.784, 0.433, 0.4917], ["O", 0.1588, 0.619, 0.4515], ["O", 0.3392, 0.7256, 0.7935], ["O", 0.7743, 0.5876, 0.9457], ["O", 0.1437, 0.8762, 0.5798], ["O", 0.6184, 0.6927, 0.9788], ["O", 0.899, 0.8928, 0.557], ["O", 0.4853, 0.518, 0.7716], ["O", 0.9328, 0.2597, 0.8832], ["O", 0.9245, 0.609, 0.5792], ["Hf", 0.0485, 0.1886, 0.9245], ["O", 0.8448, 0.1895, 0.4999], ["Hf", 0.3449, 0.36, 0.9222], ["B", 0.0458, 0.4093, 0.522], ["B", 0.8297, 0.3093, 0.8887], ["O", 0.9267, 0.4351, 0.8203], ["O", 0.7949, 0.5234, 0.6652], ["B", 0.9425, 0.7616, 0.6615], ["O", 0.3832, 0.7709, 0.9628], ["O", 0.9785, 0.4636, 0.6404], ["O", 0.9794, 0.1331, 0.8116], ["O", 0.8887, 0.9023, 0.8914], ["O", 0.9429, 0.4851, 0.9542], ["O", 0.1573, 0.3543, 0.9224], ["B", 0.1317, 0.9859, 0.8983], ["Hf", 0.672, 0.9034, 0.7731], ["O", 0.2306, 0.4681, 0.6203], ["O", 0.0063, 0.8187, 0.6915], ["O", 0.7571, 0.9675, 0.9398], ["O", 0.6952, 0.0418, 0.5456], ["Hf", 0.4938, 0.6471, 0.5701], ["O", 0.402, 0.8085, 0.7154], ["Hf", 0.0621, 0.645, 0.7218], ["O", 0.7668, 0.3812, 0.7732], ["O", 0.2976, 0.2828, 0.5029], ["B", 0.9259, 0.2148, 0.5281], ["O", 0.2033, 0.1308, 0.7116], ["O", 0.0771, 0.0525, 0.8683], ["Hf", 0.1154, 0.53, 0.9268], ["O", 0.8225, 0.8451, 0.8039], ["O", 0.3502, 0.1901, 0.9242], ["Hf", 0.5044, 0.1447, 0.9152], ["O", 0.1722, 0.0581, 0.9269], ["O", 0.412, 0.0949, 0.5554], ["Hf", 0.933, 0.8651, 0.7538], ["Hf", 0.3325, 0.511, 0.6722], ["B", 0.3939, 0.7929, 0.498], ["O", 0.7156, 0.5927, 0.8082], ["Hf", 0.1212, 0.9853, 0.6875], ["B", 0.9666, 0.5256, 0.8423], ["B", 0.8606, 0.9791, 0.9213], ["O", 0.4534, 0.6123, 0.6954], ["O", 0.018, 0.9331, 0.8131], ["O", 0.9614, 0.2883, 0.7578], ["O", 0.9347, 0.0641, 0.9323], ["O", 0.1476, 0.3321, 0.748], ["O", 0.9446, 0.29, 0.9651], ["O", 0.0956, 0.7572, 0.764], ["Hf", 0.8486, 0.2648, 0.8083], ["O", 0.2892, 0.524, 0.9399], ["O", 0.5274, 0.2622, 0.7411], ["Hf", 0.4534, 0.6726, 0.755], ["O", 0.0208, 0.0148, 0.7359], ["O", 0.411, 0.8676, 0.4664], ["O", 0.9586, 0.6816, 0.9469], ["B", 0.0242, 0.0392, 0.8306], ["O", 0.114, 0.4579, 0.5511], ["B", 0.1103, 0.0692, 0.4909], ["Hf", 0.4335, 0.3998, 0.5187], ["B", 0.0417, 0.3746, 0.7493], ["Hf", 0.3701, 0.2088, 0.7197], ["Hf", 0.1979, 0.5923, 0.511], ["Hf", 0.8379, 0.0036, 0.5181], ["Hf", 0.6009, 0.4086, 0.7569], ["B", 0.7211, 0.5856, 0.6902], ["O", 0.7039, 0.5382, 0.7274], ["O", 0.5882, 0.7655, 0.763], ["O", 0.181, 0.1397, 0.5985], ["O", 0.2076, 0.5859, 0.7016], ["O", 0.3021, 0.7972, 0.8693], ["O", 0.2892, 0.739, 0.4941], ["B", 0.8932, 0.3796, 0.9481], ["O", 0.8095, 0.6979, 0.5103], ["Hf", 0.066, 0.0255, 0.5842]]}, "structure_after_r2scan": {"lattice_angstrom": [[11.782, 0.0, 0.0], [0.0, 11.782, 0.0], [0.0, 0.0, 33.598]], "sites_fractional": [["Ga", 0.9571, 0.993, 0.4331], ["In", 0.2647, 0.2433, 0.4413], ["Ga", 0.0424, 0.5143, 0.4314], ["In", 0.2476, 0.759, 0.4313], ["Ga", 0.4937, 0.9628, 0.435], ["In", 0.7212, 0.2997, 0.4669], ["Ga", 0.5171, 0.5275, 0.4299], ["In", 0.7631, 0.7581, 0.4468], ["As", 0.1294, 0.3629, 0.3935], ["As", 0.3937, 0.1174, 0.3957], ["As", 0.1011, 0.8814, 0.3942], ["As", 0.3888, 0.6397, 0.3893], ["As", 0.6223, 0.3711, 0.3982], ["As", 0.8669, 0.151, 0.3997], ["As", 0.628, 0.8616, 0.3937], ["As", 0.8908, 0.6276, 0.3991], ["Ga", 0.996, 0.2443, 0.352], ["In", 0.2479, 0.0039, 0.3522], ["Ga", 0.9987, 0.7479, 0.3506], ["In", 0.2535, 0.501, 0.3507], ["Ga", 0.5029, 0.2476, 0.3522], ["In", 0.7549, 0.0091, 0.3532], ["Ga", 0.507, 0.7555, 0.3479], ["In", 0.7551, 0.5003, 0.3536], ["As", 0.1151, 0.125, 0.3068], ["As", 0.385, 0.375, 0.3068], ["As", 0.1151, 0.625, 0.3068], ["As", 0.385, 0.875, 0.3068], ["As", 0.6151, 0.125, 0.3068], ["As", 0.885, 0.375, 0.3068], ["As", 0.6151, 0.625, 0.3068], ["As", 0.885, 0.875, 0.3068], ["Ga", 0.0, 0.0, 0.263], ["In", 0.25, 0.25, 0.263], ["Ga", 0.0, 0.5, 0.263], ["In", 0.25, 0.75, 0.263], ["Ga", 0.5, 0.0, 0.263], ["In", 0.75, 0.25, 0.263], ["Ga", 0.5, 0.5, 0.263], ["In", 0.75, 0.75, 0.263], ["As", 0.1151, 0.375, 0.2192], ["As", 0.385, 0.125, 0.2192], ["As", 0.1151, 0.875, 0.2192], ["As", 0.385, 0.625, 0.2192], ["As", 0.6151, 0.375, 0.2192], ["As", 0.885, 0.125, 0.2192], ["As", 0.6151, 0.875, 0.2192], ["As", 0.885, 0.625, 0.2192], ["Ga", 0.0, 0.25, 0.1753], ["In", 0.25, 0.0, 0.1753], ["Ga", 0.0, 0.75, 0.1753], ["In", 0.25, 0.5, 0.1753], ["Ga", 0.5, 0.25, 0.1753], ["In", 0.75, 0.0, 0.1753], ["Ga", 0.5, 0.75, 0.1753], ["In", 0.75, 0.5, 0.1753], ["As", 0.1151, 0.125, 0.1315], ["As", 0.385, 0.375, 0.1315], ["As", 0.1151, 0.625, 0.1315], ["As", 0.385, 0.875, 0.1315], ["As", 0.6151, 0.125, 0.1315], ["As", 0.885, 0.375, 0.1315], ["As", 0.6151, 0.625, 0.1315], ["As", 0.885, 0.875, 0.1315], ["Ga", 0.0016, 0.9898, 0.0835], ["In", 0.2484, 0.2486, 0.0882], ["Ga", 0.9949, 0.5031, 0.0891], ["In", 0.2395, 0.762, 0.0849], ["Ga", 0.4945, 0.0018, 0.0873], ["In", 0.7496, 0.2519, 0.0876], ["Ga", 0.5021, 0.4974, 0.0897], ["In", 0.7422, 0.7623, 0.0867], ["As", 0.1148, 0.382, 0.0476], ["As", 0.3735, 0.1187, 0.0422], ["As", 0.1212, 0.8801, 0.0292], ["As", 0.3867, 0.6253, 0.05], ["As", 0.6147, 0.3805, 0.0419], ["As", 0.8689, 0.113, 0.0434], ["As", 0.6018, 0.8851, 0.0404], ["As", 0.8816, 0.6311, 0.0449], ["Ga", 0.0066, 0.2393, 0.014], ["In", 0.2423, 0.0567, 0.9791], ["Ga", 0.0281, 0.7047, 0.9975], ["In", 0.2704, 0.4931, 0.0061], ["Ga", 0.4869, 0.2548, 0.0036], ["In", 0.7115, 0.0294, 0.9935], ["Ga", 0.4819, 0.7471, 0.0021], ["In", 0.7043, 0.5568, 0.0062], ["Hf", 0.8231, 0.7423, 0.5721], ["O", 0.3072, 0.953, 0.8187], ["O", 0.9837, 0.3033, 0.5263], ["O", 0.4349, 0.0728, 0.6944], ["B", 0.8816, 0.5823, 0.9468], ["O", 0.5736, 0.2753, 0.5093], ["O", 0.881, 0.667, 0.7434], ["O", 0.6561, 0.6652, 0.6786], ["Hf", 0.5653, 0.1092, 0.5237], ["O", 0.5544, 0.315, 0.8094], ["O", 0.2282, 0.8904, 0.7447], ["O", 0.0295, 0.0072, 0.6381], ["O", 0.3693, 0.1187, 0.7802], ["B", 0.3242, 0.4365, 0.5968], ["O", 0.562, 0.0131, 0.7462], ["Hf", 0.197, 0.8094, 0.7995], ["Hf", 0.9021, 0.7769, 0.8484], ["O", 0.1199, 0.7, 0.6179], ["O", 0.9945, 0.4704, 0.7444], ["O", 0.865, 0.7814, 0.6309], ["O", 0.5063, 0.7498, 0.8867], ["B", 0.2878, 0.8535, 0.7118], ["O", 0.131, 0.6795, 0.5506], ["O", 0.0047, 0.5081, 0.8783], ["O", 0.1652, 0.079, 0.5243], ["O", 0.3446, 0.342, 0.6905], ["O", 0.9487, 0.6273, 0.6671], ["O", 0.5764, 0.1395, 0.9744], ["O", 0.4422, 0.9759, 0.9042], ["Hf", 0.5134, 0.7529, 0.6716], ["O", 0.5162, 0.304, 0.9228], ["O", 0.3443, 0.3415, 0.574], ["Hf", 0.282, 0.1819, 0.5536], ["O", 0.1352, 0.8663, 0.9043], ["O", 0.1233, 0.5869, 0.9851], ["O", 0.5566, 0.5013, 0.5375], ["Hf", 0.5438, 0.358, 0.8672], ["O", 0.5246, 0.1684, 0.8606], ["O", 0.7944, 0.3617, 0.9223], ["O", 0.4705, 0.7352, 0.617], ["O", 0.4604, 0.7548, 0.5262], ["O", 0.1557, 0.1108, 0.453], ["O", 0.1007, 0.1619, 0.9804], ["O", 0.6217, 0.6128, 0.4602], ["B", 0.1656, 0.7677, 0.8811], ["B", 0.6978, 0.5898, 0.8469], ["O", 0.3753, 0.3552, 0.985], ["Hf", 0.0715, 0.1452, 0.7567], ["O", 0.5544, 0.912, 0.6844], ["O", 0.7331, 0.2959, 0.8598], ["O", 0.716, 0.1358, 0.7964], ["O", 0.3801, 0.3889, 0.8707], ["O", 0.7717, 0.8987, 0.7329], ["Hf", 0.3546, 0.667, 0.9156], ["O", 0.2455, 0.8793, 0.6751], ["B", 0.1354, 0.7576, 0.5828], ["Hf", 0.0615, 0.5472, 0.5984], ["Hf", 0.6193, 0.648, 0.9159], ["O", 0.6632, 0.6678, 0.5687], ["O", 0.3377, 0.5374, 0.5351], ["O", 0.4214, 0.4454, 0.4622], ["B", 0.2867, 0.054, 0.7983], ["B", 0.8905, 0.5249, 0.6538], ["O", 0.5578, 0.0549, 0.4712], ["O", 0.1783, 0.0912, 0.797], ["O", 0.0551, 0.4592, 0.4849], ["O", 0.1756, 0.6661, 0.9054], ["O", 0.6328, 0.5183, 0.8708], ["O", 0.5558, 0.9555, 0.8213], ["O", 0.9421, 0.1189, 0.552], ["Hf", 0.6959, 0.5714, 0.5113], ["O", 0.41, 0.5063, 0.6113], ["Hf", 0.8304, 0.5254, 0.7742], ["O", 0.0916, 0.7561, 0.8473], ["O", 0.7474, 0.6787, 0.8681], ["O", 0.8325, 0.9221, 0.4613], ["Hf", 0.5486, 0.1386, 0.7987], ["B", 0.5191, 0.9999, 0.7076], ["O", 0.4839, 0.5595, 0.9246], ["Hf", 0.4371, 0.8856, 0.8582], ["O", 0.0122, 0.013, 0.4855], ["O", 0.9251, 0.6118, 0.8233], ["O", 0.7811, 0.4413, 0.4948], ["O", 0.1521, 0.6139, 0.4499], ["O", 0.3102, 0.6962, 0.7906], ["O", 0.7681, 0.5829, 0.945], ["O", 0.1456, 0.8695, 0.5772], ["O", 0.6078, 0.6834, 0.9773], ["O", 0.9041, 0.8885, 0.556], ["O", 0.4696, 0.4992, 0.7698], ["O", 0.9157, 0.2456, 0.8813], ["O", 0.9187, 0.6107, 0.5745], ["Hf", 0.0324, 0.1774, 0.923], ["O", 0.8288, 0.1857, 0.5013], ["Hf", 0.3285, 0.3449, 0.9249], ["B", 0.039, 0.4018, 0.5196], ["B", 0.8145, 0.2991, 0.8882], ["O", 0.9127, 0.4196, 0.8211], ["O", 0.7819, 0.5119, 0.6643], ["B", 0.9301, 0.7477, 0.6604], ["O", 0.3746, 0.7585, 0.9623], ["O", 0.9599, 0.4544, 0.6343], ["O", 0.9608, 0.1133, 0.8095], ["O", 0.872, 0.8876, 0.8903], ["O", 0.9329, 0.4747, 0.9558], ["O", 0.1461, 0.3393, 0.9218], ["B", 0.119, 0.9754, 0.8952], ["Hf", 0.6535, 0.8843, 0.7745], ["O", 0.222, 0.46, 0.617], ["O", 0.9923, 0.804, 0.6905], ["O", 0.7427, 0.9611, 0.9384], ["O", 0.695, 0.0179, 0.5411], ["Hf", 0.4875, 0.6394, 0.5693], ["O", 0.3842, 0.7895, 0.715], ["Hf", 0.047, 0.6274, 0.7213], ["O", 0.7524, 0.363, 0.7741], ["O", 0.3034, 0.2771, 0.5013], ["B", 0.918, 0.2089, 0.5267], ["O", 0.1868, 0.1131, 0.7109], ["O", 0.0585, 0.0313, 0.8646], ["Hf", 0.1035, 0.5217, 0.9272], ["O", 0.8033, 0.8247, 0.8035], ["O", 0.3451, 0.1695, 0.9379], ["Hf", 0.4991, 0.1297, 0.9192], ["O", 0.1623, 0.0562, 0.9203], ["O", 0.4218, 0.0973, 0.5527], ["Hf", 0.9141, 0.848, 0.7526], ["Hf", 0.3182, 0.4947, 0.6706], ["B", 0.3897, 0.7831, 0.496], ["O", 0.7013, 0.5743, 0.8075], ["Hf", 0.107, 0.9681, 0.6863], ["B", 0.9526, 0.5107, 0.8427], ["B", 0.8467, 0.9664, 0.92], ["O", 0.437, 0.5965, 0.6941], ["O", 0.995, 0.9133, 0.8101], ["O", 0.9483, 0.2739, 0.7587], ["O", 0.9243, 0.0485, 0.9305], ["O", 0.1352, 0.3134, 0.7471], ["O", 0.9303, 0.2778, 0.9644], ["O", 0.0783, 0.7389, 0.7634], ["Hf", 0.8347, 0.2489, 0.8095], ["O", 0.2776, 0.5104, 0.9389], ["O", 0.5116, 0.2456, 0.7411], ["Hf", 0.4328, 0.653, 0.7544], ["O", 0.0013, 0.9983, 0.7339], ["O", 0.4051, 0.8584, 0.4644], ["O", 0.957, 0.6681, 0.9444], ["B", 0.0043, 0.0184, 0.828], ["O", 0.1024, 0.4524, 0.5494], ["B", 0.1156, 0.0699, 0.4874], ["Hf", 0.435, 0.3934, 0.5159], ["B", 0.0302, 0.3579, 0.7497], ["Hf", 0.3538, 0.1944, 0.7201], ["Hf", 0.194, 0.5832, 0.509], ["Hf", 0.8446, 0.9964, 0.5169], ["Hf", 0.5867, 0.3895, 0.7573], ["B", 0.7084, 0.5698, 0.6905], ["O", 0.6927, 0.5171, 0.7268], ["O", 0.5647, 0.7489, 0.7654], ["O", 0.1859, 0.131, 0.5973], ["O", 0.1904, 0.5676, 0.6989], ["O", 0.2907, 0.7816, 0.8675], ["O", 0.2856, 0.7282, 0.4923], ["B", 0.8826, 0.3703, 0.948], ["O", 0.7938, 0.7146, 0.5081], ["Hf", 0.0705, 0.0199, 0.5818]]}, "definitions": "The barrier for holes is the channel's valence edge less the insulator's, and that for electrons is the insulator's conduction edge less the channel's. By our own rule, the glass's valence edge passes over one filled level for every 20 anions, which in oxides usually puts it 0.2 to 0.7 eV under the highest, and with nitrogen can put it further. Its conduction edge passes over up to as many empty levels that are spread over fewer than ten atoms.", "run_times": ["r²SCAN and HSE06 on the channel's crystal in our DFT code (8 atoms): 279 s on 16 vCPUs (AMD EPYC).", "melt, quench and vibrations of the glass with PET-MAD, 6 runs (112 atoms): 1,293 to 2,456 s each on 4 vCPUs (AMD EPYC, Intel Xeon).", "r²SCAN relaxation of the glass in our DFT code, 6 runs (112 atoms): 254 to 1,064 s each on 16 vCPUs (AMD EPYC, Intel Xeon).", "levels of the glass in our DFT code, once with HSE06 and twice with dielectric-dependent PBE0, 6 runs (112 atoms): 406 to 943 s each on 16 vCPUs (AMD EPYC, Intel Xeon).", "melt and quench of the insulator on the channel with PET-MAD, 10 runs (254 atoms): 772 to 2,108 s each on 16 vCPUs (AMD EPYC, Intel Xeon).", "r²SCAN relaxation of the stack in our DFT code, 10 runs (254 atoms): 382 to 795 s each on 16 vCPUs (Intel Xeon)."]}